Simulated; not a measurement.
{"film": "NiSi2", "face": "NiSi₂(111)", "precursor": "Ni(CO)4", "co_reactants": ["SiH3N(CH3)2"], "about": "A calculated cycle of thermal atomic layer deposition (ALD), in growth on one face of the film itself, so it says nothing of nucleation on another material. Its values are calculated, and use a measurement only where they say so. The precursor and the process may never have been tried, and volatility wasn't calculated. * marks an adsorbed species, (g) a gas and (s) a solid. Formulas show which atoms are joined, and no multiple bonds.", "caveat": "In rev-vdW-DF2's tests of this slab with Cl, CO and an adatom, a finer k-mesh than the energies' moved an energy of adsorption by up to 0.02 eV (2.5%), a wider cell (where the site was the same) by 0.009 eV (1.1%), and more held layers by 0.01 eV (1.2%), where the percentages are of those energies' mean size.", "series": ["Thermal ALD on NiSi₂(111) with SiH3N(CH3)2, in which the metal's precursor changes", "Thermal ALD on NiSi₂(111) from Ni(CO)4, in which the co-reactant changes", "Thermal ALD from Ni(CO)4 and SiH3N(CH3)2, in which the film or its face changes"], "conditions": "Ni(CO)4 at 10 Pa for 2 s, then SiH3N(CH3)2 at 100 Pa for 10 s, each followed by 5 s in vacuum.", "method": {"slab": "The slab was cut from the crystal at rev-vdW-DF2's lattice (a = 5.437 Å), and is 10.9 Å thick, with its lowest 50% of atoms held and Si outermost. In rev-vdW-DF2 it had the lowest surface energy of 18 endings of 9 low-index faces that aren't polar, each in its smallest cell, at chemical potentials midway between those of the film's equilibria with its two neighbouring solids.", "dft": "Plane-wave PAW DFT in our DFT code. Each adsorbed fragment and each step was calculated alone on a slab about 11 to 14 Å wide. Learned potentials proposed poses and paths, and rev-vdW-DF2 gave the structures and the adsorbates' harmonic vibrations. r²SCAN+rVV10, optB88-vdW and RPBE are single points on those. optB88-vdW is close kin to rev-vdW-DF2, so their agreement shows little. RPBE has no dispersion, and can leave a molecule unbound on those structures, which acts as a false barrier to its landing, so its kinetics means little for bulky precursors.", "network": "The steps were listed by rule: the loss of each ligand, the scissions of small fragments, chosen transfers of H and of ligands, and the ways to volatile products. A step outside that list may be faster. A metal complex or silane that any of our cycles doses is taken only in the pose in which it lands, even where a step makes it on the face. Some have a form that is lower by 0.2 to about 2 eV, so such a step can be far too slow. A larger ligand breaks down only by the one or two routes that a rough search with the learned potential PET-MAD found easiest, and takes H in one order. That choice matters: for one Ru precursor, adding other cycles' carbon fragments cut the growth 7 to 600 times, and the precursor's own deposition thousands of times.", "rates": "Harmonic transition-state theory, on the adsorbates' own modes less a saddle's lowest, with those under 50 cm⁻¹ raised to that, and ideal gases with their full entropy. There's no tunnelling, and equivalent paths count once. Diffusion and a molecule's landing in its adsorbed state are assumed to have no barrier. An atom joins or leaves a solid, with no barrier, as a bare adatom. On a flat face a lone one usually lies well above the solid, so the last ligand may leave more easily at a real step or island. A metal atom can also do so with one of the face's O, as at a kink, and in a further run with one halogen. Either can give etching, which may or may not be real. Where DFT's layers of a compound film's own elements, or of Al or Zn, gather into islands, atoms also pass straight between those and the solids, which can speed etching as well as growth, though a step's values are a lone adatom's. Other atoms first have to leave theirs.", "simulation": "Our own mean-field rate equations, with 15 sites a nm² and nothing fitted to measurements, ran from the clean face for up to 100 cycles. Residues can go on building up for thousands, so even a growth that isn't marked as still changing may later fall, or stop. By-products never return, one with a metal, Si or B but no C or H leaves no faster than its vapour pressure in that functional allows (where it isn't also a reactant, and the calculated solids and 100 Pa of O2 can make it up; RPBE's is often many powers of ten above the others', and can give false etching), and the face keeps its structure. In a cycle, residues stay on top and block the face, and a solid that their chemical potentials favour is only noted. The precursor was also run by itself, on the steps that all its cycles on this face share, and once more with its metal's carbides, nitrides, oxides and phosphides free to grow and one atomic layer of the film within reach. Any carbon of its own can also become graphite, with no barrier, in a third such run, and in no other. In those three its own O, and its N except on a nitride, are crowded as its other fragments are. No other solid has a surface of its own, so the model can miss the growth of an oxide that ends a real window. The cycles ended sooner only where they repeated exactly, or were very slow to integrate. Any others are marked as still changing if their deposit varied by over 5% plus 0.005 atoms a nm² in the last 30, unless they swing. A swing's mean can depend on the time steps. The metal and each calculated compound of the film's two elements can grow, with no barrier to nucleation or to mixing, though a bare metal atom reaches a compound only through its pure solid, and one atomic layer of the earlier film can react in each cycle, or in the whole of a reactant's run by itself. Many windows rest on that depth. Si or B that nothing takes up stays adsorbed, so its dose limits itself by assumption. Bare foreign adatoms that are under 1e-20 a site name no solid, unless the face also holds islands of them, or bare carbon chains.", "crowding": "A fragment's binding weakens as in DFT's layers of it, or of one with the same two or more atoms other than H, and steeply beyond the densest, which a small cell can make too sharp for a large ligand. Any other, and NH3, is raised by the layer's spreading pressure times its van der Waals footprint, and if it's volatile by at most its binding. Any attraction in DFT's layers is left out, unless single atoms gather into islands. A gas with a calculated vapour pressure counts as volatile above 1e-4 Pa, a sharp switch that can itself start or stop the growth. Only this cycle's own layers lend their curves, so another cycle on this face may crowd the same fragment differently. A molecule that may lie on top of the layer takes almost no room, so one that evaporates slowly can pile up past a layer. A metal complex's saddle is raised as its reactants are, and any other by the mean of its two sides. There are no hydrogen bonds between unlike species, so NH3 and H2O are hindered too much. In 5678 of our rev-vdW-DF2 calculations of a fragment or a saddle in a layer of another, made after this rule was chosen, the mean rise was 0.52 eV, and 0.80 eV by this rule, whose mean error was 0.50 eV (77% of the rises' mean size). 40% of those layers were of O, CO, Cl or F, and 75% on pure metals. A full layer can jam, since a step's products need their whole size in it, which can give a false lack of growth. Growth can be very sensitive to those sizes: making one residue 7% smaller cut one cycle's a hundredfold, and giving fragments that differ only in H their own sizes, in place of one, moved some onsets by over 200 K, in several functionals alike. The model also assumes that H crowds only H, that bare metal atoms crowd only each other, that a co-reactant's own O, N, halogen, Si, B, Al or Zn species crowd only each other (but for O beside a halide or oxide precursor), and that all the rest crowd each other. In DFT's layers those groups do crowd each other. The assumption stands in for a real layer's defects and for reactions on top of it, so the groups' amounts can add up to more than a real face holds. One further run has a single group. Where a layer was calculated in two cells, and its lone fragment binds more strongly in the wider one than in the narrower, that gain is left out, as is any smaller repulsion."}, "checks_against_measurements": ["This model missed our pass mark against published processes (70% of each outcome right, and temperatures within 50 K, better than guessing their median and 75% in order). So did an earlier version, whose cases guided its changes. It ran at its own doses, on flat faces, and is fitted to no case, but wasn't built blind to any. Growth counted, self-limited or not, at any temperature that the paper tried, unless one foreign solid stayed favoured. The figures are rev-vdW-DF2's. Its new cases are too few for a pass. Of 6 processes that grew the metal, it grew it in 3, but all of those are just old cases with one more dose. In 6 that grew an oxide or a nitride, it grew no metal, but nothing else either. For 7 precursors, its temperatures of decomposition were a mean 219 K from the published ones (42% of the absolute temperature; +162 K with its sign), or 120 K (23%; +40 K) if their carbon can become graphite, against 85 K for guessing their median. Many of the published ones are only upper bounds, and one is disputed. On the old cases, which are no test of the changes, it grew the metal in 19 of the 24 that did (RPBE in 4, and rev-vdW-DF2 in 2 if every adsorbate crowds every other), and wrongly in 3 of the 11 that didn't. It was off by 78 K (16%; +58 K) in 18 lowest reported temperatures of growth, against 47 K for guessing, and by 267 K (50%; +255 K) in 8 of decomposition, or 126 K (24%; +37 K) with graphite, against 86 K. Temperatures outside 50 to 650 °C count as those ends, and without graphite 9 of the 15 precursors didn't decompose below 650 °C. Most of the processes that grew the metal burn the ligands of Ru, Rh or Ir, and none confirms the model's growth from a chloride, or of a silicide or an aluminide.", "Against the tabulated enthalpies of 26 whole reactions of 12 precursors (halides, carbonyls and RuO₄), for each molecule of precursor, the mean absolute error was 1.57 eV (47% of the mean size) in rev-vdW-DF2, 1.59 (47%) in r²SCAN+rVV10, 1.94 (57%) in optB88-vdW and 1.76 (52%) in RPBE. Every one was too far uphill in every method, so the methods' spread doesn't show this error. VASP repeated three of them in all but RPBE, and was a further 0.05 to 0.36 eV uphill (2% to 13% of the error). In rev-vdW-DF2, 93 differences between them of over 0.3 eV (5.1 on average) were 15% off, and 95% had the right sign. So rev-vdW-DF2 missed our pass mark (0.5 eV and 15%). For 3 that burn two precursors' ligands, the mean absolute error was 5.53 eV (8.9% of the mean size) in rev-vdW-DF2, 4.46 (7.1%) in r²SCAN+rVV10, 5.67 (9.1%) in optB88-vdW and 4.88 (7.8%) in RPBE. So rev-vdW-DF2 missed our pass mark (the same).", "Against 15 barriers of small molecules on Ru, Rh, Ir and NiAl, derived from measurements (three are those of functionals that match molecular beams, one of them RPBE), the mean absolute error was 0.41 eV (46% of the mean size) in rev-vdW-DF2, 0.50 (55%) in r²SCAN+rVV10, 0.35 (39%) in optB88-vdW and 0.16 (18%) in RPBE. On average rev-vdW-DF2 put the 7 from the gas 0.56 eV (77%) too low, the 5 splittings on the surface 0.29 eV (31%) too low and the 3 recombinations 0.28 eV (22%) too high. In rev-vdW-DF2, 29 differences between them of over 0.2 eV (0.87 on average) were 58% off, and 86% had the right sign. So rev-vdW-DF2 missed our pass mark (0.2 eV and 25%, with differences under 50% off and 85% right in sign). RPBE met it. Trends between faces are barely tested. No measured case had a halogen, a precursor or a large ligand, or was on Mo or a silicide.", "Against 9 binding energies of H, O and small molecules on Ru, Rh and Ir, derived from measurements, the mean absolute error was 0.33 eV (29% of the mean size) in rev-vdW-DF2, 0.49 (43%) in r²SCAN+rVV10, 0.33 (29%) in optB88-vdW and 0.29 (25%) in RPBE. In rev-vdW-DF2, all of them were too strong. RPBE's error is mostly that of NH₃ and two alkanes, which it binds too weakly or not at all. In rev-vdW-DF2, 7 differences between them of over 0.2 eV (0.61 on average) were 25% off, and 100% had the right sign. So rev-vdW-DF2 missed our pass mark (0.2 eV and 25%, with differences under 50% off and 85% right in sign). Trends between faces are barely tested. No measured case had a halogen, a precursor or a large ligand, or was on Mo or a compound."], "this_network": {"fragments": 70, "steps": {"with a saddle": 107, "with no saddle on their lowest proposed path": 3, "with an estimated top": 2, "dropped, since a fragment of theirs falls apart by itself": 1}, "layers": 20}, "how_steps_are_given": "Each functional's list is the reaction energy and the barrier (electronic, in eV), and log10 of the rate constant per second at 200, 300 and 400 °C. All are for the bare face, and count from reactants that lie apart, so crowding changes them. A rate is the constant times each reactant's coverage, and a landing's is for one site at its dose's pressure. The bonds and the prefactor are rev-vdW-DF2's, and the prefactor goes with the electronic barrier at 300 °C. The lists of fastest steps rank only scissions, chosen transfers and desorption, and not additions or most other reverse steps, which may be faster.", "cycle": {"simulation": "rev-vdW-DF2's at 250 °C", "outcome": "growth; the deposit rises steeply with a longer dose of Ni(CO)4, to several layers", "its last cycle's balance for each Ni atom, to two figures, without traces but with side reactions, which an endless supply of gas can make huge": "Ni(CO)4(g) + 2 SiH3N(CH3)2(g) → NiSi2(s) + 1.3 HN(CH3)2(g) + 0.66 CH3NCH2(g) + 4 CO(g) + 2.7 H2(g)", "route": "One closed route along that cycle's net flows, for one unit of NiSi2. Others run beside it, so its net reaction needn't be the balance.", "net": {"reaction": "Ni(CO)4(g) + 2 SiH3N(CH3)2(g) → NiSi2(s) + 2 HN(CH3)2(g) + 4 CO(g) + 2 H2(g)", "electronic energy, and free energy at 200, 300 and 400 °C with each gas at 1 bar, in eV": {"rev-vdW-DF2": [1.95, -1.15, -1.77, -2.38], "r²SCAN+rVV10": [2.05, -1.06, -1.67, -2.28], "optB88-vdW": [2.24, -0.86, -1.48, -2.09], "RPBE": [1.82, -1.29, -1.9, -2.51]}, "agreement": "The functionals agree on the sign at 300 °C, where they differ by up to 0.42 eV, or 25% of its mean size.", "by_other_methods": {"about": "Enthalpy at 298 K, partly from measurement. The gases and the solid's free atoms are in each method, in Gaussians, with rev-vdW-DF2's vibrations. The atoms condense by their elements' measured enthalpies of sublimation (CRC Handbook, 2000), and a compound forms from its elements in rev-vdW-DF2. It has no spin–orbit coupling, whose lowering of a heavy atom would put deposition further downhill. No rate or simulation uses it. Against the tabulated enthalpies of 12 reductions of gaseous halides and oxides by H₂, the mean absolute error was 0.46 eV (20% of the mean size) in ωB97M-V, 0.55 (23%) in ωB97M(2) and 0.35 (15%) in CCSD(T). So ωB97M-V missed our pass mark (0.5 eV and 15%). On the 26 reactions by which the slabs' methods were checked, the mean absolute error was 0.72 eV (21% of the mean size) in ωB97M-V, 0.85 (25%) in ωB97M(2) and 0.32 (9.4%) in CCSD(T). On the 3 that burn ligands, the mean absolute error was 1.68 eV (2.7% of the mean size) in ωB97M-V, 1.68 (2.7%) in ωB97M(2) and 0.32 (2.1%) in CCSD(T) (on the 1 that gave a value). No scored case had Rh or Ir. The double hybrid ωB97M(2) can break down on Ni and Co complexes: it gives 4.0 eV for Ni(CO)4 → Ni + 4 CO, over twice CCSD(T)'s 1.9. No scored case had Co.", "enthalpy_at_25_°C_eV": {"CCSD(T)": 0.94, "ωB97M-V": 0.08, "ωB97M(2)": 3.27}}}, "doses": [{"dose": "Ni(CO)4", "sum": "Ni(CO)4(g) + 2 Si* → NiSi2(s) + 4 CO(g)", "steps": [{"step": "Ni(CO)4(g) → Ni(CO)4*", "rev-vdW-DF2": [-0.37, 0.0, 3.8, 3.6, 3.4], "r²SCAN+rVV10": [-0.43, 0.0, 3.8, 3.7, 3.7], "optB88-vdW": [-0.5, 0.0, 3.8, 3.7, 3.7], "RPBE": [0.2, 0.2, -2.0, -1.4, -0.9]}, {"step": "Ni(CO)4* → Ni(CO)3* + CO*", "rev-vdW-DF2": [-0.16, 0.44, 7.4, 8.1, 8.7], "r²SCAN+rVV10": [-0.22, 0.42, 7.6, 8.3, 8.8], "optB88-vdW": [-0.1, 0.51, 6.7, 7.5, 8.1], "RPBE": [0.28, 0.98, 1.6, 3.4, 4.6], "bonds_at_the_saddle": "Ni–C 2.29 Å", "log10_prefactor": 12.0}, {"step": "Ni(CO)3* → Ni(CO)2* + CO*", "rev-vdW-DF2": [0.33, 0.33, 9.5, 10.0, 10.3], "r²SCAN+rVV10": [0.37, 0.37, 8.7, 9.3, 9.8], "optB88-vdW": [0.31, 0.31, 9.7, 10.2, 10.5], "RPBE": [0.21, 0.24, 9.9, 10.3, 10.6], "bonds_at_the_saddle": "Ni–C 2.64 Å", "log10_prefactor": 12.9}, {"step": "Ni(CO)2* → Ni(CO)* + CO*", "rev-vdW-DF2": [0.45, 0.72, 4.9, 6.2, 7.1], "r²SCAN+rVV10": [0.37, 0.67, 5.4, 6.6, 7.4], "optB88-vdW": [0.51, 0.79, 4.1, 5.5, 6.5], "RPBE": [0.41, 0.74, 4.5, 5.9, 6.9], "bonds_at_the_saddle": "Ni–C 2.32 Å", "log10_prefactor": 12.5}, {"step": "Ni(CO)* → Ni* + CO*", "note": "Its lowest proposed path had no saddle. Any further barrier is the height of a pose on that path over the lowest one.", "rev-vdW-DF2": [1.27, 1.35, -1.1, 1.5, 3.3], "r²SCAN+rVV10": [1.35, 1.49, -2.6, 0.3, 2.3], "optB88-vdW": [1.24, 1.3, -0.6, 1.9, 3.6], "RPBE": [1.28, 1.38, -1.4, 1.2, 3.1], "log10_prefactor": 13.3}, {"step": "CO* → CO(g)", "times": "4", "rev-vdW-DF2": [0.26, 0.26, 13.0, 13.1, 13.1], "r²SCAN+rVV10": [0.31, 0.31, 12.6, 13.0, 13.1], "optB88-vdW": [0.27, 0.27, 13.0, 13.1, 13.1], "RPBE": [-0.03, 0.0, 13.0, 13.1, 13.1], "log10_prefactor": 15.4}, {"step": "Ni* → Ni(s)", "reaction_energy_eV": {"rev-vdW-DF2": 0.28, "r²SCAN+rVV10": 0.28, "optB88-vdW": 0.23, "RPBE": 0.4}}, {"step": "1/2 Ni(s) + Si* → 1/2 NiSi2(s)", "times": "2", "reaction_energy_eV": {"rev-vdW-DF2": -0.59, "r²SCAN+rVV10": -0.73, "optB88-vdW": -0.47, "RPBE": -0.49}}]}, {"dose": "SiH3N(CH3)2", "sum": "2 SiH3N(CH3)2(g) → 2 HN(CH3)2(g) + 2 H2(g) + 2 Si*", "steps": [{"step": "SiH3N(CH3)2(g) → SiH3N(CH3)2*", "times": "2", "rev-vdW-DF2": [-0.93, 0.0, 5.0, 4.9, 4.9], "r²SCAN+rVV10": [-1.06, 0.0, 5.0, 4.9, 4.9], "optB88-vdW": [-0.97, 0.0, 5.0, 4.9, 4.9], "RPBE": [0.16, 0.16, -2.8, -2.2, -1.8]}, {"step": "SiH3N(CH3)2* → N(CH3)2* + SiH3*", "times": "2", "note": "Its top isn't a converged saddle, but is held where a learned potential's was.", "rev-vdW-DF2": [-0.47, 0.41, 9.1, 9.7, 10.1], "r²SCAN+rVV10": [-0.55, 0.43, 8.9, 9.5, 10.0], "optB88-vdW": [-0.5, 0.45, 8.7, 9.4, 9.8], "RPBE": [-0.7, 0.4, 9.2, 9.8, 10.2], "log10_prefactor": 13.3}, {"step": "SiH3* → SiH2* + H*", "times": "2", "rev-vdW-DF2": [0.04, 0.74, 4.7, 6.0, 6.9], "r²SCAN+rVV10": [-0.04, 0.82, 3.8, 5.2, 6.3], "optB88-vdW": [0.12, 0.84, 3.6, 5.1, 6.1], "RPBE": [0.11, 0.83, 3.7, 5.1, 6.2], "bonds_at_the_saddle": "Si–H 1.59 Å", "log10_prefactor": 12.5}, {"step": "SiH2* → SiH* + H*", "times": "2", "rev-vdW-DF2": [-0.1, 0.39, 9.5, 10.1, 10.5], "r²SCAN+rVV10": [-0.14, 0.42, 9.1, 9.8, 10.3], "optB88-vdW": [-0.12, 0.42, 9.2, 9.9, 10.3], "RPBE": [-0.13, 0.37, 9.7, 10.3, 10.7], "bonds_at_the_saddle": "Si–H 1.98 Å", "log10_prefactor": 13.5}, {"step": "SiH* → Si* + H*", "times": "2", "note": "Its lowest proposed path only rose, with no saddle, so the barrier is a lower bound for that path.", "rev-vdW-DF2": [-0.28, 0.14, 11.8, 12.0, 12.2], "r²SCAN+rVV10": [-0.3, 0.19, 11.3, 11.6, 11.8], "optB88-vdW": [-0.32, 0.14, 11.8, 12.0, 12.2], "RPBE": [-0.33, 0.14, 11.8, 12.0, 12.1], "log10_prefactor": 13.2}, {"step": "N(CH3)2* + H* → HN(CH3)2*", "times": "2", "rev-vdW-DF2": [0.13, 1.17, 0.4, 2.5, 4.0], "r²SCAN+rVV10": [0.18, 1.34, -1.4, 1.0, 2.7], "optB88-vdW": [0.21, 1.24, -0.3, 1.9, 3.5], "RPBE": [0.13, 1.24, -0.4, 1.9, 3.4], "bonds_at_the_saddle": "N–H 1.55 Å", "log10_prefactor": 12.8}, {"step": "HN(CH3)2* → HN(CH3)2(g)", "times": "2", "rev-vdW-DF2": [1.17, 1.17, 5.7, 7.6, 8.9], "r²SCAN+rVV10": [1.34, 1.34, 3.8, 6.0, 7.6], "optB88-vdW": [1.19, 1.19, 5.5, 7.4, 8.8], "RPBE": [0.39, 0.39, 13.0, 13.1, 13.1], "log10_prefactor": 17.9}, {"step": "2 H* → H2*", "times": "2", "rev-vdW-DF2": [0.52, 1.32, 0.0, 2.3, 3.9], "r²SCAN+rVV10": [0.79, 1.58, -2.8, 0.0, 1.9], "optB88-vdW": [0.54, 1.36, -0.5, 1.9, 3.5], "RPBE": [0.45, 1.36, -0.5, 1.9, 3.5], "bonds_at_the_saddle": "H–H 1.08 Å", "log10_prefactor": 13.9}, {"step": "H2* → H2(g)", "times": "2", "rev-vdW-DF2": [0.05, 0.05, 11.3, 11.2, 11.1], "r²SCAN+rVV10": [0.04, 0.04, 11.4, 11.3, 11.2], "optB88-vdW": [0.06, 0.06, 11.1, 11.1, 11.0], "RPBE": [-0.02, 0.0, 12.0, 11.8, 11.6], "log10_prefactor": 11.6}]}]}, "competing_reactions": {"fastest_steps_of_each_reactant_and_ligand": {"Ni(CO)4*": [{"step": "Ni(CO)4* → Ni(CO)4(g)", "rev-vdW-DF2": [0.37, 0.37, 12.7, 13.1, 13.1], "r²SCAN+rVV10": [0.43, 0.43, 12.1, 12.7, 13.1], "optB88-vdW": [0.5, 0.5, 11.4, 12.1, 12.6], "RPBE": [-0.2, 0.0, 13.0, 13.1, 13.1], "log10_prefactor": 16.4}, {"step": "Ni(CO)4* → Ni(CO)3* + CO*", "values": "as above"}], "SiH3N(CH3)2*": [{"step": "SiH3N(CH3)2* → SiH3N(CH3)2(g)", "rev-vdW-DF2": [0.93, 0.93, 9.1, 10.6, 11.6], "r²SCAN+rVV10": [1.06, 1.06, 7.8, 9.5, 10.7], "optB88-vdW": [0.97, 0.97, 8.7, 10.3, 11.4], "RPBE": [-0.16, 0.0, 13.0, 13.1, 13.1], "log10_prefactor": 18.8}, {"step": "SiH3N(CH3)2* → SiH2N(CH3)2* + H*", "rev-vdW-DF2": [-0.44, 0.28, 9.4, 9.8, 10.1], "r²SCAN+rVV10": [-0.59, 0.29, 9.2, 9.7, 10.0], "optB88-vdW": [-0.43, 0.33, 8.9, 9.4, 9.7], "RPBE": [-0.47, 0.32, 8.9, 9.4, 9.8], "bonds_at_the_saddle": "Si–H 1.58 Å", "log10_prefactor": 12.2}, {"step": "SiH3N(CH3)2* → N(CH3)2* + SiH3*", "values": "as above"}], "CO*": [{"step": "CO* → CO(g)", "values": "as above"}, {"step": "CO* → C* + O*", "rev-vdW-DF2": [0.62, 1.52, -4.0, -1.3, 0.7], "r²SCAN+rVV10": [0.91, 1.75, -6.4, -3.2, -1.0], "optB88-vdW": [0.46, 1.42, -3.0, -0.4, 1.4], "RPBE": [0.69, 1.74, -6.3, -3.1, -0.9], "bonds_at_the_saddle": "C–O 2.42 Å", "log10_prefactor": 12.1}]}, "the_precursor_alone": {"about": "One dose and purge of the precursor on the clean face at 400 °C, in rev-vdW-DF2's simulation.", "gases_given_off_less_taken_up_per_nm2": {"CO(g)": 8.9, "Ni(CO)4(g)": -2.2}, "left_on_each_nm2": {"Si*": 1.4}, "one_of_its_routes": "NiSi2(s) + Ni(CO)4(g) → 2 NiSi(s) + 4 CO(g)", "steps": [{"step": "Ni(CO)4(g) → Ni(CO)4*", "values": "as above"}, {"step": "Ni(CO)4* → Ni(CO)3* + CO*", "values": "as above"}, {"step": "Ni(CO)3* → Ni(CO)2* + CO*", "values": "as above"}, {"step": "Ni(CO)2* → Ni(CO)* + CO*", "values": "as above"}, {"step": "Ni(CO)* → Ni* + CO*", "values": "as above"}, {"step": "CO* → CO(g)", "times": "4", "values": "as above"}, {"step": "Ni* → Ni(s)", "values": "as above"}, {"step": "NiSi2(s) → NiSi(s) + Si*", "times": "2", "reaction_energy_eV": {"rev-vdW-DF2": 0.1, "r²SCAN+rVV10": 0.3, "optB88-vdW": -0.01, "RPBE": 0.04}}, {"step": "1/2 Ni(s) + Si* → 1/2 NiSi2(s)", "times": "2", "values": "as above"}]}, "by_thermodynamics": {"about": "Each reactant's most favourable overall reaction by itself or with the film, whatever its rate, among the calculated solids and this network's gases, by rev-vdW-DF2's free energy at 300 °C.", "Ni(CO)4": {"reaction": "7 NiSi2(s) + Ni(CO)4(g) → 8 NiSi(s) + 2 SiO2(s) + 4 SiC(s)", "electronic energy, and free energy at 200, 300 and 400 °C with each gas at 1 bar, in eV": {"rev-vdW-DF2": [-14.94, -12.99, -12.59, -12.2], "r²SCAN+rVV10": [-15.84, -13.89, -13.49, -13.09], "optB88-vdW": [-15.77, -13.82, -13.42, -13.03], "RPBE": [-11.51, -9.56, -9.16, -8.76]}, "agreement": "The functionals agree on the sign at 300 °C, where they differ by up to 4.33 eV, or 36% of its mean size."}, "SiH3N(CH3)2": {"reaction": "7/4 NiSi2(s) + SiH3N(CH3)2(g) → 1/4 Si3N4(s) + 7/4 NiSi(s) + 2 SiC(s) + 9/2 H2(g)", "electronic energy, and free energy at 200, 300 and 400 °C with each gas at 1 bar, in eV": {"rev-vdW-DF2": [-2.16, -4.37, -4.69, -5.01], "r²SCAN+rVV10": [-2.15, -4.36, -4.67, -5.0], "optB88-vdW": [-2.39, -4.6, -4.91, -5.24], "RPBE": [-0.97, -3.18, -3.5, -3.82]}, "agreement": "The functionals agree on the sign at 300 °C, where they differ by up to 1.41 eV, or 32% of its mean size."}}, "decomposition_in_the_gas": {"method": "Single points in Gaussian bases in our DFT code, on PBE0-D3(BJ) structures, for the single steps that a search with the learned potential OrbMol-v2 found likeliest. Saddles have transition-state theory's rates, and bonds that break without one a ceiling, from rejoining at every collision. The rates are for 10 Pa of the vapour in 100 Pa of N2, and are forward ones alone, so less is lost where the products rejoin. Surfaces, chains and routes of several steps aren't counted, and can be far faster. Against 5 measured rates of silanes' and aluminium alkyls' eliminations at high pressure, the rates were off by a mean factor of 18.1 in ωB97M-V, 19.8 in PBE0-D3(BJ) and 86.0 in r²SCAN-D4. As free-energy barriers, in ωB97M-V, 8 differences between them of over 0.2 eV (0.68 on average) were 29% off, and 100% had the right sign. So ωB97M-V missed our pass mark (tenfold, with differences under 50% off and 85% right in sign). No transition metal's rate was checked, nor the slowing at low pressure. These rates aren't in the simulation.", "Ni(CO)4": {"fastest_at_400_°C": "Ni(CO)4 → Ni(CO)3 + CO", "doubts": ["Some of these results are doubtful; see the notes after them."], "log10 of a ceiling on the calculated channels' forward rate per second at 200, 300 and 400 °C": {"ωB97M-V": [4.4, 5.4, 6.0], "PBE0-D3(BJ)": [3.4, 4.7, 5.5], "r²SCAN-D4": [1.8, 3.6, 4.7], "ωB97M(2)": [0.3, 2.5, 3.9], "CCSD(T)": [2.6, 4.2, 5.1]}, "notes_on_the_results": {"doubts": ["ωB97M-V's energy of Ni(CO)4 → Ni(CO)3 + CO is 29 kJ/mol below CCSD(T)'s 131 (both electronic), so the main value is unsure."]}}, "SiH3N(CH3)2": {"fastest_at_400_°C": "SiH3N(CH3)2 → SiHN(CH3)2 + H2", "log10 of the calculated channels' forward rate per second at 200, 300 and 400 °C": {"ωB97M-V": [-14.8, -9.8, -6.3], "PBE0-D3(BJ)": [-13.4, -8.7, -5.3], "r²SCAN-D4": [-12.9, -8.3, -4.9], "ωB97M(2)": [-15.8, -10.6, -7.0], "CCSD(T)": [-15.0, -10.0, -6.5]}}}}, "simulated_growth": {"about": "Simulated every 25 °C. Growth is the metal's atoms a nm² in the last cycle, and counts from 0.15. It's unlimited, as in chemical vapour deposition, if it's over 30 or if a dose of the precursor by itself still deposits over a quarter as much after 200 to 1,900 s of it, on the shared steps, which lack any traps or routes that this cycle's add. That deposit may then still be changing, by tenfold or more. What one reactant deposits otherwise is named at about that share, and etching is a net loss of the metal. Such rates assume an endless supply of gas. Self-limited growth needn't be saturated, since the cycle may clear the residues that stop a reactant by itself. A window is where growth is self-limited, the metal's share of the deposit is within 9 at.% of the film's, the precursor doesn't go on depositing with its residues, and no foreign solid is named. One is named only if it's favoured at the end of every dose (in unlimited growth, of the precursor's), among the elements and the incomplete set of compounds, nearly all binary, that were calculated. The face also has to hold over one atom a nm² of each of its foreign elements, even if only in whole ligands, so a solid may be favoured within a window too. Of several, the one that gains most for each of its atoms is named, though another may be more stable. Wherever growth passed those tests as self-limited, up to five cycles were also run with the precursor's dose 100 times as long, and likewise with that of any co-reactant with Al or Zn. The precursor's part of a deposit is its metal, and that co-reactant's is all the rest. Unless that part was then under 4.5 atoms a nm², or under 7.5 times the usual growth, whole runs followed with the dose 10 and 100 times as long, and one that swings gives its mean. A rise from one length to the next is steep if each usual dose's length adds over 0.15 atoms a nm², and over a quarter of the usual growth. Growth doesn't count as self-limited where that part passes 45 atoms a nm² (80 for the precursor on a metal, with a co-reactant of Si or B, or with one of Al or Zn where the precursor alone deposits under 0.15) with or after a steep rise, even if it then levels off. Where the hundredfold dose gave under 45, but over 13.5 and over 22.5 times the usual growth, a dose 1,000 times as long was run too, which counts only if its own rise is steep. All those runs start from the clean face, which a longer dose can poison sooner, so a rise can be missed. The amounts are given up to 400 °C, and not for the further runs. All four functionals put every checked deposition from a halide, a carbonyl or RuO4 too far uphill, by about half of its enthalpy's mean size, so a lack of growth, or etching, may be false even where they agree.", "doubt": "Any metal from the precursor by itself grows at this compound face's rates, though it would soon cover the face, so such growth may be false. At 225 to 250 °C in rev-vdW-DF2; 250 °C in r²SCAN+rVV10; 200 °C in optB88-vdW the deposit rises in step with the precursor's dose, though the precursor alone deposits almost nothing. That run has only the shared steps, and may crowd the precursor's own O, N or Si differently, so either result may be false. The precursor's carbon has no sink in the model's main runs, so any that stays shuts the face, and limits the growth by assumption. A lack of deposition by the precursor alone, or a window's upper end, is therefore no sign that it's stable. In the other limit, if its carbon can also become graphite with no barrier, which may be too easy, the precursor alone first goes on depositing at 275 °C in rev-vdW-DF2. Only bare C atoms and chains become graphite, so any other fragments can jam the face, and delay that by over 100 K. Whether rev-vdW-DF2 has a window rests on which adsorbates are assumed to crowd each other.", "rev-vdW-DF2": {"outcomes": {"50 to 75 °C": "no growth of NiSi2", "100 to 150 °C": "no growth of NiSi2, with solid SiO2 favoured", "175 °C": "self-limited growth, with solid SiO2 favoured", "200 °C": "self-limited growth", "225 to 275 °C": "growth; the deposit rises steeply with a longer dose of Ni(CO)4, to several layers", "300 to 650 °C": "unlimited growth"}, "°C": [100, 150, 200, 250, 300, 350, 400], "Ni in a cycle": [0, 0.072, 0.6, 0.99, 1.4, 1.8, 2.2], "Si in a cycle": [0, 0.14, 1.2, 2.0, 2.9, 3.5, 4.4], "Ni from the precursor alone, with no sink for its carbon": [0, 0, 0.03, 0.12, 0.6, 1.2, 2.0], "Ni from the precursor alone, if its residues can form solids, and its carbon graphite, with no barrier": [0, 0, 0.03, 0.12, 0.6, 1.2, 2.0], "atoms a nm² in a cycle with longer doses of Ni(CO)4": {"175 °C": {"times as long": [1, 10, 100], "Ni": [0.28, 1.0, 6.6], "Si": [0.56, 2.0, 13]}, "200 °C": {"times as long": [1, 10, 100, 1000], "Ni": [0.6, 3.0, 23, 86], "Si": [1.2, 6.0, 47, 170]}, "225 °C": {"times as long": [1, 10, 100], "Ni": [0.77, 5.8, 55], "Si": [1.6, 12, 110]}, "250 °C": {"times as long": [1, 10, 100], "Ni": [0.99, 9.5, 80], "Si": [2.0, 19, 160]}, "275 °C": {"times as long": [1, 10, 100], "Ni": [1.2, 12, 91], "Si": [2.5, 25, 180]}}, "C left in broken ligands by its first dose": [0, 0, 0, 0, 0, 0, 0], "at_150_°C_where_the_cycles_give_no_growth": {"left_on_each_nm2": {"Si*": 16, "Ni(CO)*": 2.3, "H*": 1.6, "N(CH3)2*": 0.063}, "most_limiting_step": "Ni(CO)* → Ni* + CO*, in the dose and purge of SiH3N(CH3)2. Its barrier on the bare face is 1.35 eV. Made ten times faster both ways, it raises the growth a few cycles later from 0.072 to 0.28, the most of 13 tried that pile up no residue. Over the last 20 of 200 more cycles the mean growth is 0.27 with that haste, and 0.072 without. It makes a bare adatom, which real growth may not need."}}, "r²SCAN+rVV10": {"outcomes": {"50 °C": "no growth of NiSi2", "75 to 175 °C": "no growth of NiSi2, with solid SiO2 favoured", "200 to 225 °C": "self-limited growth, with solid SiO2 favoured", "250 to 325 °C": "growth; the deposit rises steeply with a longer dose of Ni(CO)4, to several layers", "350 to 650 °C": "unlimited growth"}, "°C": [100, 150, 200, 250, 300, 350, 400], "Ni in a cycle": [0, 0, 0.21, 1.9, 3.5, 6.4, 7.9], "Si in a cycle": [0, 0.008, 0.43, 3.8, 7.1, 13, 16], "Ni from the precursor alone, with no sink for its carbon": [0, 0, 0.018, 0.082, 0.62, 2.0, 4.6], "Ni from the precursor alone, if its residues can form solids, and its carbon graphite, with no barrier": [0, 0, 0.018, 0.082, 0.62, 2.0, 4.6], "atoms a nm² in a cycle with longer doses of Ni(CO)4": {"225 °C": {"times as long": [1, 10, 100], "Ni": [0.81, 2.4, 15], "Si": [1.6, 4.7, 30]}, "250 °C": {"times as long": [1, 10, 100], "Ni": [1.9, 7.0, 53], "Si": [3.8, 14, 110]}, "275 °C": {"times as long": [1, 10, 100], "Ni": [2.5, 16, 92], "Si": [5.0, 31, 180]}, "300 °C": {"times as long": [1, 10, 100], "Ni": [3.5, 32, 110], "Si": [7.1, 63, 220]}, "325 °C": {"times as long": [1, 10, 100], "Ni": [5.2, 51, 140], "Si": [10, 100, 290]}}, "C left in broken ligands by its first dose": [0, 0, 0, 0, 0, 0, 0], "at_175_°C_where_the_cycles_give_no_growth": {"left_on_each_nm2": {"Si*": 16, "H*": 7.7, "Ni(CO)*": 5.3}, "most_limiting_step": "Ni(CO)* → Ni* + CO*, in the dose and purge of SiH3N(CH3)2. Its barrier on the bare face is 1.49 eV. Made ten times faster both ways, it raises the growth a few cycles later from 0.04 to 0.28, the most of 14 tried that pile up no residue. Over the last 20 of 200 more cycles the mean growth is 0.25 with that haste, and 0.04 without. It makes a bare adatom, which real growth may not need."}}, "optB88-vdW": {"outcomes": {"50 to 125 °C": "no growth of NiSi2, with solid SiO2 favoured", "150 °C": "self-limited growth, with solid SiO2 favoured", "175 °C": "self-limited growth", "200 to 250 °C": "growth; the deposit rises steeply with a longer dose of Ni(CO)4, to several layers", "275 to 650 °C": "unlimited growth"}, "°C": [100, 150, 200, 250, 300, 350, 400], "Ni in a cycle": [0, 0.25, 1.6, 3.1, 4.4, 4.8, 5.6], "Si in a cycle": [0, 0.5, 3.2, 6.3, 8.7, 9.6, 11], "Ni from the precursor alone, with no sink for its carbon": [0, 0.0057, 0.063, 0.55, 1.7, 3.8, 5.4], "Ni from the precursor alone, if its residues can form solids, and its carbon graphite, with no barrier": [0, 0.0057, 0.063, 0.55, 1.7, 3.8, 5.4], "atoms a nm² in a cycle with longer doses of Ni(CO)4": {"150 °C": {"times as long": [1, 10, 100], "Ni": [0.25, 0.77, 4.9], "Si": [0.5, 1.5, 9.8]}, "175 °C": {"times as long": [1, 10, 100, 1000], "Ni": [0.84, 3.3, 23, 48], "Si": [1.7, 6.6, 46, 80]}, "200 °C": {"times as long": [1, 10, 100], "Ni": [1.6, 8.7, 71], "Si": [3.2, 17, 140]}, "225 °C": {"times as long": [1, 10, 100], "Ni": [2.2, 18, 88], "Si": [4.3, 37, 180]}, "250 °C": {"times as long": [1, 10, 100], "Ni": [3.1, 31, 100], "Si": [6.3, 62, 210]}}, "C left in broken ligands by its first dose": [0, 0, 0, 0, 0, 0, 0], "at_125_°C_where_the_cycles_give_no_growth": {"left_on_each_nm2": {"Si*": 16, "H*": 4.0, "Ni(CO)*": 3.6, "N(CH3)2*": 0.72}, "most_limiting_step": "Ni(CO)* → Ni* + CO*, in the dose and purge of SiH3N(CH3)2. Its barrier on the bare face is 1.30 eV. Made ten times faster both ways, it raises the growth a few cycles later from 0.041 to 0.21, the most of 11 tried that pile up no residue. Over the last 20 of 200 more cycles the mean growth is 0.15 with that haste, and 0.041 without. It makes a bare adatom, which real growth may not need."}}, "RPBE": {"outcomes": {"50 to 650 °C": "no growth of NiSi2"}, "°C": [100, 150, 200, 250, 300, 350, 400], "Ni in a cycle": [0, 0, 0, 0, 0, 0, 0], "Si in a cycle": [0, 0, 0, 0, 0, 0, 0], "Ni from the precursor alone, with no sink for its carbon": [0, 0, 0, 0, 0, 0, 0], "Ni from the precursor alone, if its residues can form solids, and its carbon graphite, with no barrier": [0, 0, 0, 0, 0, 0, 0], "C left in broken ligands by its first dose": [0, 0, 0, 0, 0, 0, 0], "at_400_°C_where_the_cycles_give_no_growth": {"left_on_each_nm2": {"Si*": 1.5}, "most_limiting_step": "SiH3N(CH3)2* → N(CH3)2* + SiH3*, in the dose and purge of SiH3N(CH3)2. Its barrier on the bare face is 0.40 eV. Made ten times faster both ways, it raises the growth a few cycles later from 3e-07 to 2.4e-06, the most of 11 tried that pile up no residue. Over the last 20 of 200 more cycles the mean growth is 6.7e-06 with that haste, and 3.5e-07 without."}}, "rev-vdW-DF2, if every adsorbate crowds every other": {"50 to 650 °C": "no growth of NiSi2"}}, "one_simulated_cycle": {"about": "Cycle 100 of rev-vdW-DF2's simulation at 250 °C, on each nm². Only the largest amounts are given.", "doses": [{"dose": "Ni(CO)4", "gases_given_off_less_taken_up": {"CO(g)": 4.0, "Ni(CO)4(g)": -0.99, "H2(g)": 0.0053}, "left_after_its_purge": {"Si*": 14}, "change_in_solids": {"NiSi2(s)": 0.99}}, {"dose": "SiH3N(CH3)2", "gases_given_off_less_taken_up": {"H2(g)": 2.6, "SiH3N(CH3)2(g)": -2.0, "HN(CH3)2(g)": 1.3, "CH3NCH2(g)": 0.66}, "left_after_its_purge": {"Si*": 16}, "change_in_solids": {}}]}, "simulated_window_up_to_400_°C": {"rev-vdW-DF2": "200 °C", "r²SCAN+rVV10": "none", "optB88-vdW": "175 °C", "RPBE": "none", "agreement": "The functionals disagree on whether there is one.", "rev-vdW-DF2, if every adsorbate crowds every other": "none", "what the precursor's own deposition leaves of each window if its carbon can also become graphite with no barrier": {"rev-vdW-DF2": "200 °C", "optB88-vdW": "175 °C"}, "self-limited growth, without the window's other conditions": {"rev-vdW-DF2": "175 to 200 °C", "r²SCAN+rVV10": "200 to 225 °C", "optB88-vdW": "150 to 175 °C", "RPBE": "none"}}}